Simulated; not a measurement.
{"formula": "Y2O3", "space_group": "C2/m", "property": "point defect", "of": {"defect": "Mg on Y's site", "site": ["Y", "4i", 0.4671, 0, 0.1866]}, "method": {"name": "r²SCAN supercell at one k-point, searched from several starting structures in PBEsol, corrected for its size, and set against HSE06's band edges", "program": "VASP 6.6.1, with our DFT code for the band edges and the permittivity, and pydefect 0.10.1 for the correction", "known_error": "Twenty-four acceptors' levels were 0.26 eV from measured ones on average, and mostly too deep, and localised holes were up to 0.8 eV too deep; formation energies were 0.5 eV off for Schottky and Frenkel pairs, nearly all in halides, and a like calculation of neutral oxygen vacancies was 0.8 eV off."}, "notes": ["This Mg has no valence electron left to give once the defect's charge is −1, so at +1 the further holes are on the host's atoms, some of which may have formed a new bond. Only the nearest neighbours are listed, so longer bonds may be left out. HSE06 often makes so wide a gap too narrow, by a few tenths of an eV or, in the widest, by over 2 eV, so levels may lie further from one edge or both than is given, and one just inside the true gap may be missed. The edges' error also passes into the formation energies of charged states, and of those with a shallow or localised carrier.", "The remaining notes are on the crystal's structure and ground state.", "A real form can lie above another if it is made at high pressure or temperature. DFT can also misrank two forms, as r²SCAN puts rutile above anatase, and hcp Co above bcc.", "The gap in r²SCAN is typically 20 to 30% too narrow, by our tests."], "caution": "Some of these results are doubtful; see the notes after them.", "values": {"host_band_gap_eV": 5.61, "stable_charges": [1, 0, -1], "transition_levels": [{"charges": "+1/0", "above_valence_band_eV": null, "below_conduction_band_eV": null}, {"charges": "0/-1", "above_valence_band_eV": 1.02, "below_conduction_band_eV": 4.59, "kind": "hole localised at the defect"}], "formation_energy_with_fermi_level_at_valence_band_top_eV": {"+1": 1.78, "0": 1.83, "-1": 2.85}, "formation_energy_with_fermi_level_in_mid_gap_eV": 0.05, "growth_for_these_energies": {"favours_the_defect": "most", "chemical_potentials_from_elements_at_0_K_eV": {"Mg": -4.85, "Y": -7.94}, "in_equilibrium_with": ["O₂ gas at 1000 K and 1 bar", "solid MgO from the Materials Project"]}, "unpaired_electrons": {"+1": 0, "0": 1, "-1": 0}, "capture_of_a_carrier": {"charge_before": 0, "captures": "electron", "zero_phonon_line_eV": 4.59, "relaxation_energy_eV": 1.36, "mean_phonon_energy_meV": 53, "huang_rhys_factor": 25.8, "classical_barrier_to_nonradiative_capture_eV": 1.91, "emission_peak_if_radiative_eV": 3.23, "emission_width_at_300_K_eV": 0.72}}, "structure": {"cell": {"a": 13.947, "b": 3.489, "c": 8.613, "beta": 100.2}, "sites": [["Y", "4i", 0.1353, 0, 0.4875], ["Y", "4i", 0.1906, 0, 0.137], ["Y", "4i", 0.4671, 0, 0.1866], ["O", "2a", 0, 0, 0], ["O", "4i", 0.0291, 0, 0.6569], ["O", "4i", 0.2934, 0, 0.3767], ["O", "4i", 0.3254, 0, 0.0302], ["O", "4i", 0.3724, 0, 0.7177]], "relaxed_in": "r²SCAN", "starting_structure": "a calculated one from the Materials Project"}, "ground_state": {"method": "r²SCAN", "program": "our DFT code", "energy_above_hull_meV_per_atom": 34, "magnetic_order": "none"}, "notes_on_the_results": {"notes": ["Charges from +3 to −1 were calculated, in a supercell of 75 atoms whose images lie 10.2 Å apart. There, at one mean-value k-point, away from Γ, VASP relaxed 15 defect structures with PBEsol, and then, with r²SCAN, the best at each charge that the defect held. A relaxation stops, often at its first step in the second functional, once it is predicted to gain under 4 meV more in the first or 8 meV in the second, and that gain is counted. One that runs out of steps may have up to 50 meV left. The size correction (after Kumagai and Oba) uses a static permittivity of 17 to 26 by axis. Of three sites it is on the one that is lowest at a charge of −1, by 0.37 and 0.45 eV in PBEsol. Its other charges were started only there, and on another site its levels may differ.", "Aligned by the mean electrostatic potential, HSE06's valence-band top lies 0.74 eV below r²SCAN's, and its conduction-band bottom 0.27 eV above r²SCAN's, whose gap is 4.59 eV with the supercell's settings. Unless it is said below, a deep level stays put while those edges move, so its depth changes by that edge's shift.", "The level (+1/0) isn't settled, since if the localised hole comes out too deep, it comes out too near the valence band. The crossing (+1/−1) doesn't depend on that, and lies 0.54 eV above the valence-band top. At the level (0/−1) the hole is localised on a pair of O that were 2.84 Å apart. Its energy is taken from the orbital that it empties, in the distorted cell with that orbital filled, since r²SCAN would spread it out, and moves with the valence-band top from r²SCAN to HSE06.", "At a charge of −1, it has 4 O at 2.05 to 2.10 Å, where Y had 6 O at 2.19 to 2.47 Å (of which 2 O are now 2.71 Å away). At a charge of +1, it has 6 O at 2.04 to 2.62 Å, where Y had 6 O at 2.19 to 2.47 Å, and lies 0.3 Å off the site, and one O atom has moved 1.0 Å towards the defect's site. At a charge of 0 the defect has the localised hole. It is shared by two O, which close from 2.84 to 2.44 Å and hold 43% and 36% of its orbital.", "At a charge of 0 the defect can capture an electron from the conduction-band bottom, which frees 4.59 eV. The atoms then move, by 2.6 amu^½ Å in mass-weighted distance, and give 1.36 eV to phonons, so the emission peaks at 3.23 eV. Of that relaxation, 0.37 eV is the correction for the cell's size, mostly for the ions' polarisation beyond it. The motion and its forces are only those within the cell. By the forces that set off that motion, the phonons' mean energy is 53 meV, and so the Huang–Rhys factor is 26. That makes the band 0.63 eV wide at half its height in the cold, and 0.72 eV at 300 K. The two states' parabolas cross 1.9 eV up, which is the classical barrier to capture without light. Any error in HSE06's gap passes into these energies. Stiff modes rule the phonons' mean energy, so the Huang–Rhys factor is a lower bound. In our tests in GaN, this method's emission peaks were 0.15 to 0.9 eV too low.", "By this method a hole also traps itself in the perfect crystal, by 0.52 eV, so no more than the rest of its depth binds it to the defect.", "These numbers aren't settled, and are only for information. Counted from the valence-band top, the runs put the level (+1/0) at 0.05 eV.", "O₂ is taken as no richer than at 1000 K and 1 bar, and all else is at 0 K. With the Fermi level less than 2.75 eV below the conduction-band bottom its energy is below zero, so it would form until it had pushed the Fermi level back.", "The remaining notes are on the crystal's structure and ground state.", "The crystal lies 34 meV per atom above another structure of this formula, a measured one (COD 1513300) in space group Ia-3."]}, "run_times": {"this_property": ["Our DFT code, r²SCAN single point (15 atoms, 60 k-points): 8 s on 4 vCPUs (AMD EPYC).", "Our DFT code, HSE06 single point with band energies (15 atoms, 36 k-points, bands at 3 k-points): 51 s on 16 vCPUs (AMD EPYC).", "Our DFT code, r²SCAN single point with band energies (15 atoms, 108 k-points, bands at 4 k-points): 9 s on 4 vCPUs (AMD EPYC).", "Our DFT code, r²SCAN DFPT Γ-point phonons, permittivity and Born charges with their ground state (15 atoms, 60 k-points, further k-points of its own for the field's response): 31 s on 16 vCPUs (Intel Xeon).", "pydefect, finite-size charge corrections, 24 runs: 2 to 3 s each on 4 vCPUs, summing to 54 s.", "Its runs, timed or not, include those on the perfect crystal, and any on an element, but not those behind its hull of competing phases."]}}